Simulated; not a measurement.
{"formula": "La3Rh2Al4", "space_group": "C2/m", "property": "Bader charges", "method": {"name": "r²SCAN, with Bader's analysis of the density", "program": "our DFT code", "known_error": "In our tests on over 100 crystals, our DFT code's and VASP's mean charges of an element differed by 0.01 e in the median, and by about 0.3 e at most, in perchlorates, where our DFT code's match a calculation with all the electrons."}, "notes": ["Sites are numbered by element in the order of the structure's list, and are given only where an element's atoms differ by 0.05 e or more.", "A Bader charge is not an oxidation state: in a salt it's usually smaller, and in an alloy it also counts how the atoms share the space.", "Our own script averages the atoms' charges, and gives any maximum of the density on a bond between two like atoms of a non-metal or metalloid to those atoms.", "Electrons between the atoms, as in an electride, count as an atom's unless the density has a maximum there."], "structure": {"cell": {"a": 10.751, "b": 4.622, "c": 8.415, "beta": 99.95}, "sites": [["La", "2a", 0, 0, 0], ["La", "4i", 0.3948, 0, 0.2982], ["Rh", "4i", 0.3089, 0, 0.6242], ["Al", "4i", 0.1143, 0, 0.4148], ["Al", "4i", 0.2831, 0, 0.9103]], "relaxed_in": "r²SCAN", "starting_structure": "a calculated one from the Alexandria database"}, "values": {"mean_charges_e": {"La": 1.24, "Rh": -2.49, "Al": 0.31}, "charges_of_unlike_sites_e": {"La1": 1.06, "La2": 1.33, "Al1": 0.85, "Al2": -0.22}, "mean_basin_volumes_Å3": {"La": 24.2, "Rh": 29.9, "Al": 18.4}}, "ground_state": {"method": "r²SCAN", "program": "our DFT code", "energy_above_hull_meV_per_atom": 79, "magnetic_order": "none"}, "run_times": {"this_property": ["Our DFT code, r²SCAN single point with Bader charges (9 atoms, 450 k-points): 14 s on 16 vCPUs (AMD EPYC)."]}}